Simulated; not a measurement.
{"formula": "Sc2VMoO6", "space_group": "R3", "property": "lattice thermal conductivity", "of": {"temperature_K": 600}, "method": {"name": "the phonons' Boltzmann equation with three-phonon, four-phonon and isotope scattering but none by spins, and wave-like tunnelling between branches, on forces from r²SCAN+U", "program": "Our DFT code, phono3py 4.13 and FourPhonon 1.3, with our own scripts for the force constants", "known_error": "In our test of r²SCAN near 300 K on 44 crystals that are bonded in three dimensions, it lay typically 13% above single crystals' measured values and 50% above polycrystals', and one in ten was off by a factor of 2. None of those was a metal or a magnet, or held hydrogen."}, "notes": ["The crystal is taken as perfectly ordered, and any mixing of its elements on one kind of site, as in a solid solution, would usually lower the conductivity, and greatly if their masses differ widely.", "The conductivity is a mean over directions, for the perfect lattice as it is at 0 K, whether or not that survives to this temperature.", "The force constants were fitted to the forces in 70 randomly displaced supercells, with Born charges found by perturbation theory in our DFT code with PBEsol+U, on the crystal as relaxed in that, with a U of 4.38 eV on Mo and 2.4 eV on V.", "The forces are those of the antiferromagnetic state that was calculated, at 0 K. Heat that the spins carry is left out, and so is their scattering of phonons. That scattering would lower the lattice's part, above all where the spins are disordered. In our test at 300 K, MnF₂, MnO and MnTe, and NiO and Fe₂O₃ with a U, came out at 0.7 to 1.4 times their measured conductivities, but Cr₂O₃ at 3.4 times.", "The strongest bonds set the cubic forces' share, which says little of a loosely held atom.", "The carriers' medians are weighted by the heat that each mode carries, and that of the free path needn't be the product of the other two. These medians follow whichever modes still carry the heat, so more scattering can raise them.", "Branches are counted from the lowest at each wavevector.", "The phonons' mesh has 1,089 wavevectors, and a listed mode's share of the heat is that of all its equivalent wavevectors together. The modes nearest Γ also stand for the longer waves that the mesh misses, so their shares, and those of the lowest frequencies, depend on the mesh.", "Tunnelling between branches is in the conductivity, and is left out of the shares of the heat and of the medians.", "An element's sites are numbered in the order in which the structure lists them.", "The heat capacity and the diffusivity too are the vibrations' alone.", "Wavevectors q are in the reciprocal axes of the conventional cell.", "The remaining notes are on the crystal's structure and ground state.", "In r²SCAN+U, our DFT code puts Mo₂O₃, of which our lists have no measured sample, 0.2 eV per Mo below a mixture of Mo and MoO₂, with the metal at its fitted energy. VASP, whose U acts on other orbitals, puts it 0.1 eV above. So the energy of a reaction in which trivalent Mo changes its valence is unsure by a few tenths of an eV per Mo, which can bear on the energy above the hull.", "The gap in r²SCAN+U may be too narrow, but a U on Mo or W can also open a gap in a crystal that is really a metal.", "r²SCAN+U can choose the wrong magnetic order, or give one to a crystal that really has none."], "structure": {"cell": {"a": 5.271, "c": 14.189}, "sites": [["Sc", "3a", 0, 0, 0], ["Sc", "3a", 0, 0, 0.499], ["V", "3a", 0, 0, 0.7058], ["Mo", "3a", 0, 0, 0.2056], ["O", "9b", -0.002, 0.7056, 0.6094], ["O", "9b", 0.033, 0.3512, 0.7732]], "relaxed_in": "r²SCAN+U (U = 1 eV on V and 2.7 eV on Mo)", "starting_structure": "a calculated one from the Alexandria database"}, "values": {"conductivity_W_per_m_K": 6.4, "conductivity_by_axis_W_per_m_K": {"a": 6.3, "b": 6.3, "c": 6.4}, "isotopically_pure_conductivity_W_per_m_K": 6.4, "conductivity_in_100_nm_grains_W_per_m_K": 4.7, "conductivity_by_axis_within_one_100_nm_grain_W_per_m_K": {"a": 4.8, "b": 4.8, "c": 4.7}, "frequency_below_which_heat_is_carried_in_100_nm_grains_cm-1": {"50%": 105, "90%": 259}, "percent_of_heat_by_the_lowest_three_branches_in_100_nm_grains": 76, "lattice_thermal_diffusivity_mm2_per_s": 1.9, "isochoric_heat_capacity_MJ_per_m3_K": 3.38, "heat_carriers": {"median_free_path_nm": 24, "median_speed_km_per_s": 3.8, "median_lifetime_ps": 5.1, "percent_of_heat_capacity_that_carries_half_the_heat": 0.79}, "frequency_below_which_heat_is_carried_cm-1": {"50%": 87, "90%": 238}, "percent_of_heat_by_frequency_cm-1": {"0 to 50": 18, "50 to 100": 40, "100 to 150": 23, "150 to 200": 6, "200 to 250": 6, "250 to 300": 3, "300 to 350": 2, "over 350": 3}, "percent_of_heat_by_branch": {"1": 26, "2": 29, "3": 28, "4": 2, "5": 1, "6": 2, "7 to 30": 12}, "modes_that_carry_the_most_heat": [{"branch": 3, "at": "q = (1/11, 0, 0)", "equivalent_wavevectors": 6, "frequency_cm-1": 54, "speed_km_per_s": 8.0, "lifetime_ps": 22, "percent_of_heat": 7.7}, {"branch": 3, "at": "q = (0, 0, 1/3)", "equivalent_wavevectors": 2, "frequency_cm-1": 57, "speed_km_per_s": 7.1, "lifetime_ps": 28, "percent_of_heat": 3.6}, {"branch": 2, "at": "q = (1/11, 0, 0)", "equivalent_wavevectors": 6, "frequency_cm-1": 28, "speed_km_per_s": 4.2, "lifetime_ps": 33, "percent_of_heat": 3.2}, {"branch": 2, "at": "q = (0, 1/11, 1/3)", "equivalent_wavevectors": 6, "frequency_cm-1": 41, "speed_km_per_s": 4.2, "lifetime_ps": 31, "percent_of_heat": 3.1}, {"branch": 1, "at": "q = (1/11, 0, 1/3)", "equivalent_wavevectors": 6, "frequency_cm-1": 38, "speed_km_per_s": 3.8, "lifetime_ps": 33, "percent_of_heat": 2.7}, {"branch": 1, "at": "q = (0, 1/11, 1/3)", "equivalent_wavevectors": 6, "frequency_cm-1": 39, "speed_km_per_s": 3.9, "lifetime_ps": 27, "percent_of_heat": 2.3}, {"branch": 3, "at": "q = (1/11, 0, 1/3)", "equivalent_wavevectors": 6, "frequency_cm-1": 78, "speed_km_per_s": 7.4, "lifetime_ps": 7.1, "percent_of_heat": 2.2}, {"branch": 1, "at": "q = (1/11, 0, 0)", "equivalent_wavevectors": 6, "frequency_cm-1": 24, "speed_km_per_s": 3.6, "lifetime_ps": 27, "percent_of_heat": 2.0}], "heat_capacity_weighted_anharmonic_linewidth_percent_of_frequency": 2.9, "cubic_forces_at_classical_thermal_displacements_percent_of_harmonic": 20, "four_phonon_percent_of_heat_carrying_phonons_scattering": 6, "tunnelling_percent_of_conductivity": 9}, "ground_state": {"method": "r²SCAN+U", "program": "our DFT code", "energy_above_hull_meV_per_atom": 32, "magnetic_order": "antiferromagnetic"}, "notes_on_the_results": {"notes": ["The conductivity would be 6% higher without four-phonon scattering, and unchanged in the relaxation-time approximation.", "Our own correction for the longest sound waves, which phono3py's mesh samples poorly, gives 12% of the conductivity.", "The grains' walls are taken to scatter every phonon. The conductivity in grains includes 0.60 W/(m K) of tunnelling, which was calculated again with the walls' scattering added to the modes' widths. The values by axis within one grain include tunnelling.", "Tunnelling isn't calculated again for the mean values without four-phonon scattering and with one isotope of each element, but is held at 0.60 W/(m K).", "By the fitted force constants, the lowest optical mode at Γ is 199 cm⁻¹, moving the atoms mostly along c, with 45% of its kinetic energy on Sc (34% on Sc2 and 11% on Sc1), 31% on Mo and 22% on V; and the lowest mode of the waves that double the cell, at q = (0, 0, 3/2), is 123 cm⁻¹, moving the atoms mostly perpendicular to c, with 52% of its kinetic energy on Mo, 26% on Sc (19% on Sc2) and 22% on O (12% on O2 and 10% on O1). A mode can be low because its atoms are heavy, so these shares needn't show which atom is held most loosely.", "A separate calculation of its harmonic spectrum, by frozen waves, found no imaginary mode at its own wavevectors."]}, "run_times": {"this_property": ["Drawing of randomly displaced supercells: 3 s on 4 vCPUs (AMD EPYC).", "Our DFT code, r²SCAN+U single point, 74 runs (spin-polarised): from 27 s (60 atoms, 2×2×2 k-mesh) to 3.9 min (100 atoms, 18 k-points) on 16 vCPUs, summing to 1.9 h.", "Our DFT code, PBEsol+U single point, 4 runs (20 atoms, spin-polarised): from 9 s (32 k-points, light settings) to 17 s (49 k-points) on 4 vCPUs (AMD EPYC), summing to 52 s.", "Our DFT code, PBEsol+U single point (20 atoms, 196 k-points, spin-polarised): 14 s on 16 vCPUs (AMD EPYC).", "Our DFT code, PBEsol+U search for the lowest filling of the orbitals, 2 runs (20 atoms, 16 k-points, spin-polarised, light settings): 6 to 50 s each on 4 vCPUs (AMD EPYC).", "Our DFT code, PBEsol+U relaxation (20 atoms, 49 k-points, spin-polarised, 6 steps): 17 s on 16 vCPUs (AMD EPYC).", "Our DFT code, PBEsol+U single point with band energies, 2 runs (20 atoms, 196 k-points, spin-polarised): 10 s (bands at 23 k-points) and 20 s (bands at 47 k-points) on 16 vCPUs (AMD EPYC).", "Our DFT code, PBEsol+U DFPT permittivity and Born charges with their ground state (20 atoms, 64 k-points, further k-points of its own for the field's response, spin-polarised): 29 s on 16 vCPUs (AMD EPYC).", "phono3py and FourPhonon, phonon Boltzmann transport with three-phonon scattering and randomly sampled four-phonon processes, after a fit of force constants to given forces (10 atoms, 1,089 three-phonon q-points): 4.3 min on 16 vCPUs (AMD EPYC).", "Together these used 32 vCPU-hours."]}}